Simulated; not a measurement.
{"material": "Re₃B on CdS(0001)", "family": "metallic compounds on III–V and II–VI semiconductors", "design": {"semiconductor": "CdS", "face": "(0001)", "contact": "Re3B"}, "name": "Re₃B on CdS(0001)", "semiconductor": "CdS", "semiconductor_face": "(0001)", "contact": "Re3B", "contact_structure": "relaxed from COD 1511311", "contact_space_group": "Cmcm", "spin": "none, so any magnetic order is left out", "terminating_element": null, "segregated_element": null, "method": "Periodic cells of alternating semiconductor and contact, each with two interfaces and its own orientation of the contact, which takes the strain. The learned potential PET-MAD chose each cell's endings and arrangement. Our DFT code then relaxed all but the semiconductor's middle in r²SCAN (PAW, 480 eV). A barrier joins r²SCAN's Fermi level to the bulk's HSE06 band edges through the electrostatic potential in that middle, with spin–orbit coupling in the valence edge. It is the named face's, and the interface energy is the mean of that face's and the opposite one's. The interface energy is against the bulk semiconductor and the strained contact, whose strain energy is the learned potential's, at the chemical potentials given, which are in the middle of any range that is left free, and against the pure element for any added atoms. That with no reservoir has each cell at the potentials that favour it least, of those that the two crystals allow. A relaxation has settled once its forces are under 0.12 eV/Å and the next step promises under 0.03 eV, or once they are under 0.35 eV/Å and two steps have gained under 0.03 eV.", "check_against_measurements": {"summary": "This method failed its comparison with measurements on such contacts. Against 47 published barriers of cleanly laid contacts on III–V crystals, nearly all pure metals and two on an antimony-covered face, it was 0.30 eV off (root mean square), and 0.19 eV too low on average. The difference between two contacts on one crystal was 0.22 eV off, which is worse than the 0.17 eV of predicting none, though the difference between two semiconductors under one metal did beat that. These compounds, the ordered alloys and interface energies are unchecked. So these values are this method's, and aren't known to be a real contact's.", "properties": {}}, "notes": ["on this polar face the barrier is rough, as the potential's slope in the semiconductor's middle is followed in a straight line to the face", "every interface is clean and at 0 K; the search lets the outer 3 to 4 Å of each crystal mix, which for a reactive metal can take up most or all of the contact, as that may be only 11 Å thick", "the search is short and can miss the lowest arrangement, and the barriers have no image lowering or band bending", "the k-mesh is shifted to leave out the zone's centre, so states at a band's very edge aren't sampled; a negative barrier means that the Fermi level lies in the band, and its size is rough", "VASP supplied the band edges' small steps from the k-mesh to the true extrema, and the spin–orbit shift", "the search could add or remove outer atoms, so the element that meets the contact needn't be the one that usually ends this face", "the comparison with measurements above has no II–VI crystal; in a separate one, electron barriers on ZnS, ZnTe and CdTe were nearly 0.4 eV too low"], "caution": "Some of these results are doubtful; see the notes after them.", "electron_barrier_eV": -0.23, "hole_barrier_eV": 2.39, "hse06_band_gap_eV": 2.16, "interface_energy_J_per_m2": 1.4, "interface_energy_with_no_reservoir_J_per_m2": 2.13, "values_are": "means over the cells", "cells_without_a_result": 0, "barrier_standard_error_eV": 0.35, "barrier_standard_error_is": "from these cells' scatter", "chemical_potentials_against_the_elements_eV": {"Cd": -0.81, "S": -0.81, "Re": -0.15, "B": -0.45}, "cells": [{"contact_face": "(010)", "contact_strains_percent": [-0.8, -4.1], "area_angstrom2": 60.2, "formula": "B13Cd27Re54S32", "electron_barrier_eV": -0.58, "hole_barrier_eV": 2.74, "interface_energy_J_per_m2": 1.28, "rough_electron_barrier_at_the_opposite_face_eV": 0.65, "depth_of_the_deepest_atom_whose_bonding_differs_from_the_bulks_angstrom": 3.4, "k_mesh": [4, 4, 1], "largest_force_eV_per_angstrom": 0.311, "relaxation_settled": true, "thickest_mixed_layer_angstrom": 0.0, "contact_atoms": 67, "contact_atoms_over_3.6_angstrom_from_the_semiconductors": 46, "structure_from_the_learned_potential": {"lattice_angstrom": [[0.0, 7.223, 0.0], [-8.341, 0.0, 0.0], [-3.465, 2.228, 38.622]], "species": ["Re", "Re", "Re", "Re", "Re", "Re", "Re", "Re", "Re", "Re", "Re", "Re", "Re", "Re", "Re", "Re", "Re", "Re", "B", "S", "S", "S", "Cd", "Cd", "Cd", "S", "S", "S", "S", "Cd", "Cd", "Cd", "Cd", "S", "S", "S", "S", "Cd", "Cd", "Cd", "Cd", "S", "S", "S", "S", "Cd", "Cd", "Cd", "Cd", "S", "S", "S", "S", "Cd", "Cd", "Cd", "Cd", "S", "S", "S", "S", "Cd", "Cd", "Cd", "Cd", "S", "S", "S", "S", "Cd", "Cd", "Cd", "Cd", "S", "S", "S", "S", "S", "Re", "Re", "Re", "Re", "Re", "Re", "Re", "Re", "Re", "Re", "Re", "Re", "Re", "Re", "Re", "Re", "Re", "Re", "B", "B", "B", "B", "B", "B", "Re", "Re", "Re", "Re", "Re", "Re", "Re", "Re", "Re", "Re", "Re", "Re", "Re", "Re", "Re", "Re", "Re", "Re", "B", "B", "B", "B", "B", "B"], "cartesian_positions_angstrom": [[-2.782, 6.418, -16.122], [-5.56, 6.405, -16.117], [0.002, 3.714, -16.221], [-2.764, 3.716, -16.207], [-5.574, 3.728, -16.208], [0.002, 6.39, -16.045], [-4.191, 1.495, -15.606], [-1.365, 1.452, -15.575], [-6.955, 1.449, -15.541], [-4.135, 5.04, -14.274], [-1.426, 5.08, -14.198], [-6.945, 5.058, -14.192], [-2.782, 7.367, -13.678], [-5.476, 2.857, -13.71], [-5.516, 7.278, -13.653], [-0.09, 2.852, -13.672], [-2.805, 2.777, -13.676], [-0.001, 7.222, -13.522], [-6.939, 1.515, -13.085], [-4.14, 3.974, -12.103], [-1.562, 6.223, -12.058], [-6.802, 6.098, -12.046], [-4.135, 0.18, -11.229], [-6.952, 3.427, -11.257], [-1.489, 3.168, -11.211], [-0.0, 0.035, -9.054], [-6.301, 3.608, -8.874], [-4.176, 7.218, -8.806], [-2.052, 3.608, -8.834], [-6.397, 6.068, -8.057], [-1.952, 6.082, -8.059], [-4.18, 2.441, -8.049], [0.003, 2.276, -7.995], [-6.256, 6.019, -5.5], [-8.341, 2.408, -5.5], [-2.085, 6.019, -5.5], [-4.17, 2.408, -5.5], [-4.17, 7.223, -4.666], [-6.256, 3.612, -4.666], [0.0, 0.0, -4.666], [-2.085, 3.612, -4.666], [-4.17, 7.223, -2.112], [-6.256, 3.612, -2.112], [0.0, 0.0, -2.112], [-2.085, 3.612, -2.112], [-6.256, 6.019, -1.277], [-8.341, 2.408, -1.277], [-2.085, 6.019, -1.277], [-4.17, 2.408, -1.277], [-6.256, 6.019, 1.277], [-8.341, 2.408, 1.277], [-2.085, 6.019, 1.277], [-4.17, 2.408, 1.277], [-4.17, 7.223, 2.112], [-6.256, 3.612, 2.112], [0.0, 0.0, 2.112], [-2.085, 3.612, 2.112], [-4.17, 7.223, 4.666], [-6.256, 3.612, 4.666], [0.0, 0.0, 4.666], [-2.085, 3.612, 4.666], [-6.256, 6.019, 5.5], [-8.341, 2.408, 5.5], [-2.085, 6.019, 5.5], [-4.17, 2.408, 5.5], [-6.251, 5.969, 8.058], [-2.08, 6.013, 8.064], [-4.173, 2.392, 8.096], [0.006, 2.392, 8.095], [-4.169, 7.198, 8.813], [-8.334, 7.199, 8.812], [-6.255, 3.585, 8.852], [-2.084, 3.575, 8.91], [-2.079, 1.979, 11.273], [-2.077, 4.915, 11.298], [-4.734, 7.079, 11.403], [-7.76, 7.086, 11.403], [-6.251, 3.497, 11.509], [-6.248, 5.723, 12.841], [-6.248, 1.198, 12.845], [-3.466, 1.2, 12.951], [-0.682, 5.727, 12.953], [-3.47, 5.727, 12.952], [-0.694, 1.199, 12.951], [-2.075, 3.466, 13.312], [-4.851, 3.463, 13.483], [-7.643, 3.461, 13.484], [-2.077, 7.072, 14.808], [-7.605, 7.072, 14.822], [-4.887, 7.072, 14.824], [-6.247, 2.137, 15.383], [-6.247, 4.792, 15.39], [-3.466, 4.793, 15.398], [-0.686, 4.793, 15.4], [-3.466, 2.135, 15.397], [-0.686, 2.134, 15.4], [-7.633, 3.464, 16.525], [-2.076, 3.464, 16.527], [-4.86, 3.464, 16.522], [-6.246, 7.1, 16.572], [-0.68, 7.096, 16.534], [-3.472, 7.094, 16.536], [-7.639, 5.759, 17.649], [-2.075, 5.759, 17.651], [-4.856, 5.756, 17.648], [-7.64, 1.219, 17.659], [-2.077, 1.215, 17.656], [-4.854, 1.22, 17.656], [-6.244, 3.494, 18.232], [-0.685, 3.494, 18.236], [-3.465, 3.494, 18.234], [-0.685, 7.09, 19.619], [-3.467, 7.086, 19.615], [-6.241, 7.087, 19.627], [-7.635, 2.156, 20.17], [-2.079, 2.148, 20.157], [-4.851, 2.154, 20.171], [-7.641, 4.83, 20.237], [-2.08, 4.831, 20.237], [-4.843, 4.827, 20.238], [-0.706, 3.483, 21.32], [-3.452, 3.462, 21.328], [-6.238, 3.505, 21.327], [-7.633, 7.297, 21.344], [-2.088, 7.324, 21.34], [-4.845, 7.321, 21.351]]}, "structure_relaxed_in_r2scan": {"lattice_angstrom": [[0.0, 7.223, 0.0], [-8.341, 0.0, 0.0], [-3.466, 2.558, 38.675]], "species": ["Re", "Re", "Re", "Re", "Re", "Re", "Re", "Re", "Re", "Re", "Re", "Re", "Re", "Re", "Re", "Re", "Re", "Re", "B", "S", "S", "S", "Cd", "Cd", "Cd", "S", "S", "S", "S", "Cd", "Cd", "Cd", "Cd", "S", "S", "S", "S", "Cd", "Cd", "Cd", "Cd", "S", "S", "S", "S", "Cd", "Cd", "Cd", "Cd", "S", "S", "S", "S", "Cd", "Cd", "Cd", "Cd", "S", "S", "S", "S", "Cd", "Cd", "Cd", "Cd", "S", "S", "S", "S", "Cd", "Cd", "Cd", "Cd", "S", "S", "S", "S", "S", "Re", "Re", "Re", "Re", "Re", "Re", "Re", "Re", "Re", "Re", "Re", "Re", "Re", "Re", "Re", "Re", "Re", "Re", "B", "B", "B", "B", "B", "B", "Re", "Re", "Re", "Re", "Re", "Re", "Re", "Re", "Re", "Re", "Re", "Re", "Re", "Re", "Re", "Re", "Re", "Re", "B", "B", "B", "B", "B", "B"], "cartesian_positions_angstrom": [[-2.784, 6.381, -16.137], [-5.569, 6.366, -16.133], [-0.004, 3.684, -16.229], [-2.775, 3.682, -16.236], [-5.58, 3.692, -16.227], [-0.002, 6.35, -16.077], [-4.189, 1.476, -15.64], [-1.366, 1.429, -15.612], [-6.958, 1.441, -15.559], [-4.152, 4.991, -14.293], [-1.432, 5.058, -14.213], [-6.952, 5.017, -14.225], [-2.773, 7.371, -13.732], [-5.461, 2.82, -13.733], [-5.533, 7.252, -13.711], [-0.125, 2.814, -13.655], [-2.793, 2.757, -13.697], [0.006, 7.201, -13.582], [-6.949, 1.519, -13.05], [-4.125, 3.96, -12.104], [-1.583, 6.21, -12.095], [-6.811, 6.053, -12.087], [-4.141, 0.3, -11.286], [-6.954, 3.382, -11.274], [-1.466, 3.227, -11.219], [0.002, 0.062, -9.037], [-6.287, 3.636, -8.865], [-4.174, 7.253, -8.842], [-2.05, 3.632, -8.821], [-6.377, 6.094, -8.087], [-1.966, 6.105, -8.086], [-4.174, 2.466, -8.061], [0.013, 2.323, -8.012], [-6.256, 6.019, -5.5], [-8.341, 2.408, -5.5], [-2.085, 6.019, -5.5], [-4.17, 2.408, -5.5], [-4.17, 7.223, -4.666], [-6.256, 3.612, -4.666], [0.0, 0.0, -4.666], [-2.085, 3.612, -4.666], [-4.17, 7.223, -2.112], [-6.256, 3.612, -2.112], [0.0, 0.0, -2.112], [-2.085, 3.612, -2.112], [-6.256, 6.019, -1.277], [-8.341, 2.408, -1.277], [-2.085, 6.019, -1.277], [-4.17, 2.408, -1.277], [-6.256, 6.019, 1.277], [-8.341, 2.408, 1.277], [-2.085, 6.019, 1.277], [-4.17, 2.408, 1.277], [-4.17, 7.223, 2.112], [-6.256, 3.612, 2.112], [0.0, 0.0, 2.112], [-2.085, 3.612, 2.112], [-4.17, 7.223, 4.666], [-6.256, 3.612, 4.666], [0.0, 0.0, 4.666], [-2.085, 3.612, 4.666], [-6.256, 6.019, 5.5], [-8.341, 2.408, 5.5], [-2.085, 6.019, 5.5], [-4.17, 2.408, 5.5], [-6.255, 5.943, 8.05], [-2.083, 6.007, 8.054], [-4.174, 2.366, 8.07], [0.009, 2.366, 8.07], [-4.178, 7.179, 8.857], [-8.33, 7.181, 8.861], [-6.252, 3.558, 8.904], [-2.082, 3.55, 8.866], [-2.079, 1.858, 11.261], [-2.075, 4.708, 11.29], [-4.721, 6.898, 11.433], [-7.779, 6.907, 11.437], [-6.25, 3.093, 11.464], [-6.249, 5.565, 12.892], [-6.249, 1.028, 12.874], [-3.387, 0.966, 12.978], [-0.72, 5.549, 12.975], [-3.438, 5.544, 12.972], [-0.77, 0.974, 12.983], [-2.08, 3.296, 13.321], [-4.895, 3.314, 13.471], [-7.603, 3.314, 13.47], [-2.079, 6.87, 14.857], [-7.615, 6.873, 14.857], [-4.884, 6.871, 14.854], [-6.249, 1.965, 15.314], [-6.249, 4.609, 15.416], [-3.462, 4.606, 15.443], [-0.696, 4.606, 15.438], [-3.472, 1.977, 15.333], [-0.688, 1.979, 15.34], [-7.632, 3.297, 16.535], [-2.082, 3.29, 16.539], [-4.867, 3.293, 16.533], [-6.247, 7.287, 16.597], [-0.678, 7.265, 16.587], [-3.484, 7.272, 16.588], [-7.638, 5.918, 17.593], [-2.08, 5.92, 17.606], [-4.859, 5.914, 17.589], [-7.642, 1.369, 17.786], [-2.082, 1.36, 17.768], [-4.858, 1.371, 17.791], [-6.25, 3.692, 18.263], [-0.691, 3.691, 18.257], [-3.468, 3.697, 18.256], [-0.689, 7.234, 19.652], [-3.471, 7.233, 19.652], [-6.248, 7.237, 19.658], [-7.643, 2.339, 20.149], [-2.082, 2.336, 20.14], [-4.855, 2.344, 20.156], [-7.649, 4.998, 20.28], [-2.085, 4.996, 20.295], [-4.853, 5.008, 20.287], [-0.709, 3.667, 21.336], [-3.451, 3.662, 21.343], [-6.244, 3.686, 21.333], [-7.639, 7.585, 21.378], [-2.091, 7.608, 21.374], [-4.852, 7.602, 21.386]]}}, {"contact_face": "(001)", "contact_strains_percent": [2.3, -4.8], "area_angstrom2": 105.4, "formula": "B40Cd48Re120S58", "electron_barrier_eV": 0.12, "hole_barrier_eV": 2.04, "interface_energy_J_per_m2": 1.52, "rough_electron_barrier_at_the_opposite_face_eV": 0.29, "k_mesh": [4, 4, 1], "largest_force_eV_per_angstrom": 0.111, "relaxation_settled": true, "thickest_mixed_layer_angstrom": 0.0, "contact_atoms": 160, "contact_atoms_over_3.6_angstrom_from_the_semiconductors": 116, "structure_from_the_learned_potential": {"lattice_angstrom": [[-2.085, 10.835, 0.0], [-8.341, -7.223, 0.0], [0.657, -2.967, 43.469]], "species": ["Re", "Re", "Re", "Re", "Re", "Re", "Re", "Re", "B", "B", "B", "B", "B", "B", "B", "B", "Re", "Re", "Re", "Re", "Re", "Re", "Re", "Re", "Re", "Re", "Re", "Re", "Re", "Re", "Re", "Re", "S", "S", "S", "S", "S", "Cd", "Cd", "S", "S", "Cd", "Cd", "Cd", "Cd", "S", "S", "S", "S", "S", "S", "S", "Cd", "Cd", "Cd", "Cd", "Cd", "Cd", "Cd", "S", "S", "S", "S", "S", "S", "S", "Cd", "Cd", "Cd", "Cd", "Cd", "Cd", "Cd", "S", "S", "S", "S", "S", "S", "S", "Cd", "Cd", "Cd", "Cd", "Cd", "Cd", "Cd", "S", "S", "S", "S", "S", "S", "S", "Cd", "Cd", "Cd", "Cd", "Cd", "Cd", "Cd", "S", "S", "S", "S", "S", "S", "S", "Cd", "Cd", "Cd", "Cd", "Cd", "Cd", "Cd", "S", "S", "S", "S", "S", "S", "S", "Cd", "Cd", "Cd", "Cd", "Cd", "Cd", "Cd", "S", "S", "S", "S", "S", "S", "S", "S", "S", "Re", "Re", "Re", "Re", "Re", "Re", "Re", "Re", "Re", "Re", "Re", "Re", "Re", "Re", "Re", "Re", "B", "B", "B", "B", "B", "B", "B", "B", "Re", "Re", "Re", "Re", "Re", "Re", "Re", "Re", "Re", "Re", "Re", "Re", "Re", "Re", "Re", "Re", "B", "B", "B", "B", "B", "B", "B", "B", "Re", "Re", "Re", "Re", "Re", "Re", "Re", "Re", "Re", "Re", "Re", "Re", "Re", "Re", "Re", "Re", "Re", "Re", "Re", "Re", "Re", "Re", "Re", "Re", "Re", "Re", "Re", "Re", "Re", "Re", "Re", "Re", "B", "B", "B", "B", "B", "B", "B", "B", "Re", "Re", "Re", "Re", "Re", "Re", "Re", "Re", "Re", "Re", "Re", "Re", "Re", "Re", "Re", "Re", "B", "B", "B", "B", "B", "B", "B", "B", "Re", "Re", "Re", "Re", "Re", "Re", "Re", "Re", "Re", "Re", "Re", "Re", "Re", "Re", "Re", "Re"], "cartesian_positions_angstrom": [[-5.081, 5.847, -16.109], [-4.57, 3.122, -16.101], [-8.982, 0.866, -16.113], [-7.956, -4.555, -16.099], [-9.516, 3.584, -16.102], [-8.483, -1.831, -16.086], [-4.047, 0.412, -16.04], [-3.515, -2.283, -16.033], [-3.614, 4.721, -14.864], [-7.028, -2.948, -14.829], [-8.049, 2.458, -14.826], [-3.077, 2.013, -14.807], [-4.126, 7.429, -14.777], [-2.564, -0.724, -14.742], [-8.557, 5.167, -14.768], [-7.549, -0.269, -14.727], [-2.718, 9.097, -14.687], [-1.684, 3.685, -14.656], [-6.615, 4.131, -14.639], [-5.057, -3.991, -14.615], [-2.188, 6.386, -14.637], [-5.6, -1.288, -14.597], [-1.154, 0.957, -14.613], [-6.103, 1.457, -14.581], [-4.894, 5.89, -13.482], [-7.797, -4.501, -13.492], [-4.304, 3.173, -13.466], [-8.854, 0.896, -13.462], [-3.882, 0.466, -13.414], [-9.318, 3.626, -13.428], [-8.318, -1.837, -13.384], [-3.335, -2.253, -13.327], [-5.161, -1.186, -12.306], [-1.829, 6.533, -12.333], [-4.672, -4.075, -12.3], [-0.661, 1.06, -12.284], [-5.576, 1.652, -12.244], [-1.859, 3.641, -11.717], [-7.046, 4.03, -11.523], [-4.334, 4.615, -11.564], [-8.993, 2.244, -11.534], [-3.971, 7.609, -11.144], [-7.546, -0.155, -11.105], [-7.104, -3.134, -11.078], [-2.524, -0.45, -11.006], [-2.039, 3.561, -9.116], [-6.401, 3.612, -9.001], [-4.055, 0.034, -8.955], [-0.122, -0.005, -9.005], [-6.307, -3.619, -8.792], [-8.221, -0.017, -8.739], [-4.106, 7.147, -8.715], [-4.212, 2.476, -8.13], [-1.973, 5.877, -8.053], [-8.492, 2.48, -8.054], [-6.27, 5.941, -8.05], [-8.436, -4.932, -8.025], [-6.064, -1.205, -7.996], [-2.028, -1.227, -7.949], [-8.341, -4.816, -5.5], [-2.085, 6.019, -5.5], [-6.256, -1.204, -5.5], [-8.341, 2.408, -5.5], [-2.085, -1.204, -5.5], [-4.17, 2.408, -5.5], [-6.256, 6.019, -5.5], [-6.256, -3.612, -4.666], [-8.341, 0.0, -4.666], [-4.17, 0.0, -4.666], [-6.256, 3.612, -4.666], [0.0, 0.0, -4.666], [-2.085, 3.612, -4.666], [-4.17, 7.223, -4.666], [-6.256, -3.612, -2.112], [-8.341, 0.0, -2.112], [-4.17, 0.0, -2.112], [-6.256, 3.612, -2.112], [0.0, 0.0, -2.112], [-2.085, 3.612, -2.112], [-4.17, 7.223, -2.112], [-8.341, -4.816, -1.277], [-2.085, 6.019, -1.277], [-6.256, -1.204, -1.277], [-8.341, 2.408, -1.277], [-2.085, -1.204, -1.277], [-4.17, 2.408, -1.277], [-6.256, 6.019, -1.277], [-8.341, -4.816, 1.277], [-2.085, 6.019, 1.277], [-6.256, -1.204, 1.277], [-8.341, 2.408, 1.277], [-2.085, -1.204, 1.277], [-4.17, 2.408, 1.277], [-6.256, 6.019, 1.277], [-6.256, -3.612, 2.112], [-8.341, 0.0, 2.112], [-4.17, 0.0, 2.112], [-6.256, 3.612, 2.112], [0.0, 0.0, 2.112], [-2.085, 3.612, 2.112], [-4.17, 7.223, 2.112], [-6.256, -3.612, 4.666], [-8.341, 0.0, 4.666], [-4.17, 0.0, 4.666], [-6.256, 3.612, 4.666], [0.0, 0.0, 4.666], [-2.085, 3.612, 4.666], [-4.17, 7.223, 4.666], [-8.341, -4.816, 5.5], [-2.085, 6.019, 5.5], [-6.256, -1.204, 5.5], [-8.341, 2.408, 5.5], [-2.085, -1.204, 5.5], [-4.17, 2.408, 5.5], [-6.256, 6.019, 5.5], [-6.198, -1.239, 8.018], [-6.28, 5.982, 8.034], [-8.413, -4.867, 8.045], [-2.137, 5.939, 8.055], [-2.052, -1.093, 8.09], [-8.378, 2.395, 8.101], [-4.173, 2.501, 8.142], [-6.312, -3.671, 8.585], [-4.183, 0.068, 8.788], [-4.245, 7.292, 8.636], [-8.425, -0.045, 8.728], [-2.034, 3.585, 9.039], [-6.342, 3.614, 8.979], [-8.31, -7.201, 9.261], [-8.531, 4.861, 10.884], [-7.398, -0.465, 10.985], [-3.751, 7.252, 11.082], [-1.366, 0.714, 11.48], [-5.366, 4.207, 11.491], [-4.787, 1.222, 11.497], [-9.792, 1.832, 11.529], [-0.549, 3.69, 11.525], [-4.841, -2.788, 11.889], [-3.74, 3.013, 12.721], [-7.089, -4.614, 12.738], [-8.622, 3.456, 12.768], [-7.644, -1.958, 12.785], [-4.162, 5.72, 12.798], [-8.151, 0.754, 12.806], [-4.733, 8.466, 12.823], [-3.141, 0.279, 12.846], [-0.505, 0.813, 13.768], [-5.984, 3.997, 13.811], [-5.456, 1.241, 13.824], [-1.051, 3.527, 13.854], [-2.038, 8.961, 13.86], [-6.51, 6.719, 13.863], [-4.995, -1.476, 13.904], [-1.524, 6.261, 13.922], [-7.418, 2.302, 14.111], [-2.975, 4.566, 14.119], [-7.952, 5.031, 14.137], [-3.506, 7.307, 14.172], [-2.488, 1.826, 14.154], [-6.912, -0.417, 14.188], [-6.462, -3.151, 14.206], [-1.928, -0.902, 14.218], [-4.02, 2.953, 15.369], [-7.429, -4.749, 15.407], [-4.526, 5.667, 15.408], [-8.955, 3.424, 15.41], [-3.512, 0.225, 15.436], [-7.928, -2.01, 15.445], [-8.425, 0.714, 15.452], [-2.979, -2.475, 15.456], [-5.406, -2.946, 16.229], [-1.506, 2.014, 16.213], [-5.932, -0.218, 16.246], [-2.022, 4.744, 16.228], [-6.442, 2.488, 16.206], [-2.525, 7.462, 16.239], [-6.959, 5.193, 16.215], [-0.958, -0.67, 16.225], [-3.994, 8.577, 17.526], [-6.346, -4.531, 17.513], [-2.439, 0.438, 17.528], [-6.862, -1.814, 17.536], [-2.954, 3.151, 17.498], [-7.384, 0.906, 17.544], [-3.475, 5.867, 17.522], [-7.901, 3.608, 17.516], [-8.316, -3.501, 17.75], [-4.403, 1.482, 17.751], [-8.839, -0.785, 17.765], [-4.918, 4.18, 17.743], [-9.355, 1.931, 17.766], [-5.449, 6.884, 17.766], [-7.795, -6.204, 17.76], [-3.89, -1.243, 17.772], [-5.686, -2.997, 18.977], [-1.779, 1.979, 18.965], [-6.204, -0.278, 18.985], [-2.298, 4.681, 18.968], [-6.717, 2.438, 18.968], [-2.821, 7.395, 18.978], [-7.246, 5.137, 18.97], [-1.258, -0.731, 18.976], [-3.186, -2.508, 20.104], [-7.611, -4.764, 20.092], [-3.705, 0.204, 20.101], [-8.133, -2.058, 20.092], [-4.225, 2.912, 20.099], [-8.654, 0.657, 20.094], [-4.746, 5.617, 20.098], [-9.175, 3.365, 20.096], [-2.627, 8.837, 21.333], [-7.061, 6.578, 21.344], [-1.065, 0.711, 21.331], [-5.497, -1.551, 21.345], [-1.585, 3.418, 21.328], [-6.019, 1.163, 21.342], [-2.104, 6.126, 21.33], [-6.54, 3.871, 21.341], [-6.91, -3.227, 21.534], [-3.006, 1.741, 21.537], [-7.43, -0.516, 21.526], [-3.526, 4.45, 21.538], [-7.952, 2.195, 21.533], [-4.045, 7.156, 21.535], [-8.473, 4.902, 21.532], [-2.483, -0.969, 21.537], [-3.411, -2.553, 22.808], [-7.838, -4.808, 22.79], [-3.935, 0.156, 22.803], [-8.356, -2.098, 22.79], [-4.456, 2.869, 22.804], [-8.876, 0.611, 22.79], [-4.978, 5.578, 22.804], [-9.4, 3.323, 22.794], [-5.873, -3.029, 23.729], [-1.96, 1.938, 23.701], [-6.395, -0.32, 23.718], [-2.477, 4.65, 23.699], [-6.917, 2.394, 23.721], [-2.997, 7.36, 23.699], [-7.438, 5.103, 23.724], [-1.435, -0.766, 23.705], [-4.312, 8.509, 25.096], [-6.654, -4.578, 25.135], [-2.754, 0.379, 25.098], [-7.182, -1.876, 25.123], [-3.276, 3.09, 25.092], [-7.702, 0.834, 25.114], [-3.787, 5.804, 25.092], [-8.22, 3.546, 25.128], [-8.634, -3.559, 25.067], [-4.728, 1.409, 25.085], [-9.157, -0.846, 25.074], [-5.245, 4.131, 25.093], [-9.676, 1.861, 25.072], [-5.758, 6.827, 25.114], [-8.108, -6.262, 25.088], [-4.201, -1.31, 25.097], [-5.834, -3.014, 26.516], [-1.931, 1.942, 26.473], [-6.36, -0.31, 26.5], [-2.452, 4.654, 26.473], [-6.877, 2.396, 26.5], [-2.977, 7.361, 26.475], [-7.397, 5.11, 26.508], [-1.413, -0.768, 26.478]]}, "structure_relaxed_in_r2scan": {"lattice_angstrom": [[-2.085, 10.835, 0.0], [-8.341, -7.223, 0.0], [0.562, -2.981, 43.471]], "species": ["Re", "Re", "Re", "Re", "Re", "Re", "Re", "Re", "B", "B", "B", "B", "B", "B", "B", "B", "Re", "Re", "Re", "Re", "Re", "Re", "Re", "Re", "Re", "Re", "Re", "Re", "Re", "Re", "Re", "Re", "S", "S", "S", "S", "S", "Cd", "Cd", "S", "S", "Cd", "Cd", "Cd", "Cd", "S", "S", "S", "S", "S", "S", "S", "Cd", "Cd", "Cd", "Cd", "Cd", "Cd", "Cd", "S", "S", "S", "S", "S", "S", "S", "Cd", "Cd", "Cd", "Cd", "Cd", "Cd", "Cd", "S", "S", "S", "S", "S", "S", "S", "Cd", "Cd", "Cd", "Cd", "Cd", "Cd", "Cd", "S", "S", "S", "S", "S", "S", "S", "Cd", "Cd", "Cd", "Cd", "Cd", "Cd", "Cd", "S", "S", "S", "S", "S", "S", "S", "Cd", "Cd", "Cd", "Cd", "Cd", "Cd", "Cd", "S", "S", "S", "S", "S", "S", "S", "Cd", "Cd", "Cd", "Cd", "Cd", "Cd", "Cd", "S", "S", "S", "S", "S", "S", "S", "S", "S", "Re", "Re", "Re", "Re", "Re", "Re", "Re", "Re", "Re", "Re", "Re", "Re", "Re", "Re", "Re", "Re", "B", "B", "B", "B", "B", "B", "B", "B", "Re", "Re", "Re", "Re", "Re", "Re", "Re", "Re", "Re", "Re", "Re", "Re", "Re", "Re", "Re", "Re", "B", "B", "B", "B", "B", "B", "B", "B", "Re", "Re", "Re", "Re", "Re", "Re", "Re", "Re", "Re", "Re", "Re", "Re", "Re", "Re", "Re", "Re", "Re", "Re", "Re", "Re", "Re", "Re", "Re", "Re", "Re", "Re", "Re", "Re", "Re", "Re", "Re", "Re", "B", "B", "B", "B", "B", "B", "B", "B", "Re", "Re", "Re", "Re", "Re", "Re", "Re", "Re", "Re", "Re", "Re", "Re", "Re", "Re", "Re", "Re", "B", "B", "B", "B", "B", "B", "B", "B", "Re", "Re", "Re", "Re", "Re", "Re", "Re", "Re", "Re", "Re", "Re", "Re", "Re", "Re", "Re", "Re"], "cartesian_positions_angstrom": [[-5.14, 5.828, -16.131], [-4.62, 3.125, -16.124], [-9.038, 0.862, -16.142], [-8.008, -4.561, -16.14], [-9.537, 3.568, -16.128], [-8.522, -1.848, -16.13], [-4.12, 0.405, -16.083], [-3.54, -2.289, -16.085], [-3.622, 4.72, -14.919], [-7.029, -2.946, -14.85], [-8.062, 2.435, -14.88], [-3.091, 2.005, -14.883], [-4.152, 7.383, -14.836], [-2.602, -0.701, -14.803], [-8.604, 5.186, -14.819], [-7.537, -0.266, -14.812], [-2.816, 9.072, -14.749], [-1.698, 3.66, -14.689], [-6.706, 4.129, -14.685], [-5.072, -3.999, -14.64], [-2.184, 6.37, -14.675], [-5.592, -1.29, -14.6], [-1.163, 0.959, -14.656], [-6.108, 1.445, -14.598], [-4.909, 5.886, -13.531], [-7.852, -4.506, -13.542], [-4.318, 3.153, -13.531], [-8.849, 0.865, -13.531], [-3.878, 0.485, -13.452], [-9.376, 3.624, -13.487], [-8.324, -1.796, -13.461], [-3.332, -2.267, -13.375], [-5.117, -1.182, -12.321], [-1.848, 6.547, -12.356], [-4.674, -4.076, -12.322], [-0.716, 1.022, -12.314], [-5.614, 1.641, -12.278], [-1.821, 3.645, -11.756], [-7.008, 4.008, -11.649], [-4.251, 4.647, -11.597], [-9.003, 2.237, -11.59], [-3.988, 7.596, -11.161], [-7.589, -0.137, -11.13], [-7.124, -3.134, -11.137], [-2.543, -0.441, -11.031], [-2.026, 3.566, -9.096], [-6.38, 3.616, -9.035], [-4.058, 0.034, -8.948], [-0.093, 0.003, -8.978], [-6.297, -3.612, -8.826], [-8.211, -0.008, -8.722], [-4.1, 7.178, -8.708], [-4.202, 2.484, -8.155], [-1.971, 5.893, -8.07], [-8.455, 2.49, -8.072], [-6.262, 5.944, -8.076], [-8.41, -4.909, -8.034], [-6.071, -1.213, -8.008], [-2.022, -1.197, -7.956], [-8.341, -4.816, -5.5], [-2.085, 6.019, -5.5], [-6.256, -1.204, -5.5], [-8.341, 2.408, -5.5], [-2.085, -1.204, -5.5], [-4.17, 2.408, -5.5], [-6.256, 6.019, -5.5], [-6.256, -3.612, -4.666], [-8.341, 0.0, -4.666], [-4.17, 0.0, -4.666], [-6.256, 3.612, -4.666], [0.0, 0.0, -4.666], [-2.085, 3.612, -4.666], [-4.17, 7.223, -4.666], [-6.256, -3.612, -2.112], [-8.341, 0.0, -2.112], [-4.17, 0.0, -2.112], [-6.256, 3.612, -2.112], [0.0, 0.0, -2.112], [-2.085, 3.612, -2.112], [-4.17, 7.223, -2.112], [-8.341, -4.816, -1.277], [-2.085, 6.019, -1.277], [-6.256, -1.204, -1.277], [-8.341, 2.408, -1.277], [-2.085, -1.204, -1.277], [-4.17, 2.408, -1.277], [-6.256, 6.019, -1.277], [-8.341, -4.816, 1.277], [-2.085, 6.019, 1.277], [-6.256, -1.204, 1.277], [-8.341, 2.408, 1.277], [-2.085, -1.204, 1.277], [-4.17, 2.408, 1.277], [-6.256, 6.019, 1.277], [-6.256, -3.612, 2.112], [-8.341, 0.0, 2.112], [-4.17, 0.0, 2.112], [-6.256, 3.612, 2.112], [0.0, 0.0, 2.112], [-2.085, 3.612, 2.112], [-4.17, 7.223, 2.112], [-6.256, -3.612, 4.666], [-8.341, 0.0, 4.666], [-4.17, 0.0, 4.666], [-6.256, 3.612, 4.666], [0.0, 0.0, 4.666], [-2.085, 3.612, 4.666], [-4.17, 7.223, 4.666], [-8.341, -4.816, 5.5], [-2.085, 6.019, 5.5], [-6.256, -1.204, 5.5], [-8.341, 2.408, 5.5], [-2.085, -1.204, 5.5], [-4.17, 2.408, 5.5], [-6.256, 6.019, 5.5], [-6.138, -1.274, 8.031], [-6.248, 5.984, 8.03], [-8.32, -4.813, 8.038], [-2.103, 5.972, 8.033], [-2.022, -1.084, 8.089], [-8.305, 2.412, 8.084], [-4.107, 2.483, 8.118], [-6.227, -3.68, 8.891], [-4.153, 0.061, 8.892], [-4.222, 7.301, 8.664], [-8.358, -0.039, 8.684], [-1.975, 3.608, 9.002], [-6.252, 3.613, 8.994], [-8.255, -7.161, 9.197], [-8.494, 4.915, 10.861], [-7.39, -0.481, 10.981], [-3.632, 7.192, 11.098], [-1.302, 0.667, 11.46], [-5.349, 4.211, 11.479], [-4.739, 1.22, 11.481], [-9.74, 1.857, 11.501], [-0.58, 3.718, 11.5], [-4.777, -2.752, 11.796], [-3.696, 3.032, 12.747], [-7.055, -4.592, 12.738], [-8.549, 3.447, 12.768], [-7.568, -1.983, 12.775], [-4.107, 5.688, 12.805], [-8.076, 0.813, 12.788], [-4.679, 8.491, 12.804], [-3.09, 0.297, 12.846], [-0.452, 0.814, 13.775], [-5.935, 4.008, 13.808], [-5.395, 1.246, 13.812], [-0.99, 3.538, 13.839], [-1.978, 8.97, 13.831], [-6.462, 6.736, 13.802], [-4.939, -1.479, 13.867], [-1.48, 6.274, 13.859], [-7.34, 2.316, 14.126], [-2.909, 4.575, 14.138], [-7.895, 5.05, 14.135], [-3.456, 7.316, 14.157], [-2.423, 1.844, 14.153], [-6.852, -0.413, 14.176], [-6.378, -3.14, 14.204], [-1.861, -0.89, 14.207], [-4.009, 2.952, 15.376], [-7.398, -4.739, 15.38], [-4.508, 5.678, 15.394], [-8.933, 3.432, 15.388], [-3.467, 0.237, 15.409], [-7.917, -2.005, 15.4], [-8.397, 0.708, 15.407], [-2.953, -2.465, 15.414], [-5.314, -2.921, 16.197], [-1.418, 2.039, 16.182], [-5.832, -0.201, 16.206], [-1.934, 4.764, 16.19], [-6.356, 2.506, 16.182], [-2.432, 7.479, 16.194], [-6.872, 5.216, 16.18], [-0.864, -0.65, 16.2], [-3.999, 8.575, 17.438], [-6.348, -4.526, 17.432], [-2.438, 0.437, 17.453], [-6.866, -1.811, 17.443], [-2.958, 3.151, 17.43], [-7.384, 0.902, 17.458], [-3.478, 5.875, 17.437], [-7.901, 3.613, 17.44], [-8.308, -3.5, 17.754], [-4.399, 1.477, 17.764], [-8.828, -0.789, 17.776], [-4.913, 4.181, 17.76], [-9.344, 1.928, 17.764], [-5.442, 6.883, 17.774], [-7.784, -6.201, 17.773], [-3.88, -1.244, 17.776], [-5.733, -3.003, 18.908], [-1.807, 1.974, 18.899], [-6.246, -0.29, 18.912], [-2.334, 4.676, 18.902], [-6.757, 2.426, 18.906], [-2.856, 7.39, 18.9], [-7.277, 5.133, 18.901], [-1.291, -0.743, 18.903], [-3.178, -2.504, 20.105], [-7.603, -4.761, 20.095], [-3.701, 0.204, 20.098], [-8.125, -2.056, 20.091], [-4.22, 2.914, 20.096], [-8.644, 0.658, 20.087], [-4.738, 5.621, 20.1], [-9.167, 3.368, 20.091], [-2.668, 8.83, 21.254], [-7.098, 6.569, 21.268], [-1.108, 0.703, 21.255], [-5.538, -1.559, 21.27], [-1.628, 3.408, 21.253], [-6.061, 1.155, 21.266], [-2.147, 6.117, 21.248], [-6.58, 3.866, 21.266], [-6.949, -3.238, 21.556], [-3.048, 1.73, 21.55], [-7.473, -0.528, 21.545], [-3.566, 4.442, 21.552], [-7.995, 2.186, 21.551], [-4.085, 7.15, 21.552], [-8.514, 4.894, 21.556], [-2.523, -0.98, 21.555], [-3.529, -2.578, 22.787], [-7.967, -4.835, 22.772], [-4.06, 0.132, 22.778], [-8.49, -2.126, 22.765], [-4.579, 2.846, 22.775], [-9.003, 0.586, 22.761], [-5.088, 5.556, 22.785], [-9.529, 3.297, 22.764], [-5.961, -3.047, 23.696], [-2.052, 1.919, 23.663], [-6.489, -0.342, 23.691], [-2.558, 4.629, 23.659], [-7.007, 2.374, 23.691], [-3.068, 7.343, 23.656], [-7.52, 5.089, 23.694], [-1.519, -0.783, 23.66], [-4.411, 8.487, 25.006], [-6.753, -4.606, 25.069], [-2.858, 0.359, 25.043], [-7.283, -1.899, 25.075], [-3.379, 3.061, 25.022], [-7.802, 0.81, 25.079], [-3.884, 5.783, 25.021], [-8.319, 3.532, 25.073], [-8.734, -3.587, 25.042], [-4.837, 1.38, 25.043], [-9.259, -0.874, 25.038], [-5.34, 4.102, 25.074], [-9.769, 1.838, 25.043], [-5.86, 6.802, 25.1], [-8.21, -6.291, 25.053], [-4.298, -1.337, 25.065], [-5.945, -3.032, 26.469], [-2.025, 1.927, 26.417], [-6.442, -0.332, 26.452], [-2.56, 4.624, 26.415], [-6.977, 2.379, 26.451], [-3.083, 7.347, 26.413], [-7.493, 5.085, 26.462], [-1.516, -0.795, 26.413]]}}], "notes_on_the_results": {"notes": ["in cells 1 and 2 the two interfaces together are rich in the semiconductor's anions, as the search could choose among a face's endings and add atoms; a real contact with fewer to draw on could have another barrier", "at electron barriers under 0.18 eV the Fermi level is inside r²SCAN's own conduction band, whose electrons may hold the barrier up", "the search could add or remove atoms at the chemical potentials given, as if from a reservoir, and the interface energy includes what that gained; had the two crystals been their only source, with pure elements left over, the same cells would give 2.13 J/m², or less if those elements reacted in turn", "the calculated gap is 0.2 to 0.4 eV narrower than the measured one"]}, "run_times": ["structure search with the learned potential PET-MAD, 2 runs (126 to 266 atoms): 1,309 to 1,840 s each on 16 vCPUs (AMD EPYC).", "r²SCAN relaxation in our DFT code (126 atoms): 464 s on 16 vCPUs (AMD EPYC).", "r²SCAN single point in our DFT code (126 atoms): 1,013 s on 16 vCPUs (Intel Xeon).", "r²SCAN relaxation in our DFT code (266 atoms): 758 s on 60 vCPUs (AMD EPYC).", "r²SCAN single point in our DFT code (266 atoms): 909 s on 60 vCPUs (AMD EPYC)."]}